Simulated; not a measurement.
{"formula": "SrRu2Ge2", "space_group": "I4/mmm", "property": "vacancy", "of": {"defect": "Ru vacancy", "charge": 0}, "method": {"name": "r²SCAN supercell, relaxed in a fixed cell", "program": "dft", "known_error": "In 25 pure metals the vacancy's energy was 0.3 eV from the measured one on average and up to 1.1 eV off; no alloy or metallic compound was checked, and of magnetic compounds only two oxides, whose O vacancies were 0.3 and 0.9 eV too high."}, "notes": ["It is in a supercell of 50 atoms that repeats every 9.7 Å.", "In the compound the chemical potential of Ru is at most its element's, and wherever it is lower, the vacancy costs less by as much."], "values": {"formation_energy_with_its_atom_put_in_its_element_eV": 1.3, "the_same_with_no_atom_moved_eV": 1.39, "element_as": "hcp Ru (space group P6_3/mmc)", "change_of_net_moment_muB": 0.0}, "structure": {"cell": {"a": 4.321, "c": 10.323}, "sites": [["Sr", "2a", 0, 0, 0], ["Ru", "4d", 0, 0.5, 0.25], ["Ge", "4e", 0, 0, 0.3575]], "relaxed_in": "r²SCAN", "starting_structure": "a calculated one from the Materials Project"}, "ground_state": {"method": "r²SCAN", "program": "dft", "energy_above_hull_meV_per_atom": 0, "magnetic_order": "none"}, "notes_on_the_results": {"notes": ["Relaxing moves the nearest atoms: 4 Ge by 0.06 Å inwards.", "A learned potential (PET-OMat) gave DFT its first guess, and found no other low minimum by pushing the atoms around this vacancy."]}, "run_times": {"this_property": ["The learned potential PET-OMat, relaxations of a supercell with a vacancy (49 atoms, 1 defect position): 26 s on 16 vCPUs (AMD EPYC).", "r²SCAN relaxation in a fixed cell, 2 runs (18 k-points): 41 s (49 atoms, 5 steps) and 46 s (50 atoms, 4 steps) on 16 vCPUs (AMD EPYC).", "r²SCAN single point, 4 runs (49 atoms): from 33 s (18 k-points) to 3.7 min (150 k-points) on 16 vCPUs (AMD EPYC), summing to 6.6 min.", "r²SCAN single point, 2 runs (5 atoms): 9 s (180 k-points) and 43 s (1,500 k-points) on 4 vCPUs (AMD EPYC).", "Together these used 2.3 vCPU-hours.", "Its runs, timed or not, include those on the perfect crystal, but not any shared ones behind its element's energy."]}}